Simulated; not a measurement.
{"formula": "AlUTiO6", "space_group": "P-31c", "property": "effective masses", "method": {"name": "r²SCAN+U without spin–orbit coupling or phonons, as the bare bands' conductivity masses, averaged over each edge's carriers at 300 K", "program": "The DFT code and BoltzTraP2 26.3.1"}, "notes": ["A carrier's mass is the harmonic mean over directions.", "The distance to the next band is the least at one k-point, among the states within 0.1 eV of the edge.", "The moments are held in their order, which a real crystal may have lost at 300 K. Another order, even of nearly the same energy, can halve or double a heavy mass.", "Values are capped at 50 mₑ. A heavier mass is only rough, and the interpolation's noise can make it far too light.", "These masses can depend strongly on the U, and with the same U two codes differed by a quarter in one of our tests. Real carriers in such a crystal may hop as small polarons, which are left out.", "In reality an actinide's 5f bands are much changed by spin–orbit coupling and by correlation, which are left out, so the figures for any edge that is made of them are only a rough guide.", "The remaining notes are on the crystal's structure and ground state.", "The ground state's moments on uranium are the spins alone, without the orbital moments that spin–orbit coupling brings. The real moments on uranium, and their order, may be quite different, or they may vanish.", "In our tests on UO₂, CeO₂ and CeF₃, the gap in r²SCAN+U was about 1 to 3 eV too narrow (against the measured gaps in Chen and Kaltsoyannis, J. Phys. Chem. C 126, 11426, 2022; Lukens et al., Chemical Science, 2023; and Itoh et al., Journal of Luminescence, 2009).", "With spin–orbit coupling a gap in r²SCAN+U is usually too narrow, so it needn't be nearer the real one than the gap without.", "r²SCAN+U can choose the wrong magnetic order, or give one to a crystal that really has none."], "caution": "Some of these results are doubtful; see the notes after them.", "structure": {"cell": {"a": 4.978, "c": 9.406}, "sites": [["Al", "2c", "1/3", "2/3", 0.25], ["U", "2b", 0, 0, 0], ["Ti", "2d", "2/3", "1/3", 0.25], ["O", "12i", 0.0081, 0.356, 0.1378]], "relaxed_in": "r²SCAN+U (U = 1 eV on uranium and 1.4 eV on Ti)", "starting_structure": "a calculated one from the Alexandria database"}, "values": {"electron_mass_mₑ": 2.6, "electron_masses_by_direction_mₑ": {"in the ab plane": 2.6, "along c": 2.7}, "electron_density_of_states_mass_mₑ": 4.9, "effective_density_of_conduction_states_at_300_K_per_cm3": 2.8e+20, "conduction_bottom_at": "M", "distance_to_the_next_conduction_band_of_its_spin_eV": 0.14, "hole_mass_mₑ": 24, "hole_masses_by_direction_mₑ": {"in the ab plane": 16, "along c": "over 50"}, "hole_density_of_states_mass_mₑ": 12, "effective_density_of_valence_states_at_300_K_per_cm3": 1.1e+21, "valence_top_at": "Γ", "distance_to_the_next_valence_band_of_its_spin_eV": 0.63}, "ground_state": {"method": "r²SCAN+U", "program": "dft", "energy_above_hull_meV_per_atom": 5, "magnetic_order": "antiferromagnetic"}, "notes_on_the_results": {"notes": ["Holes, whose edge lies at Γ: 16.5 mₑ in the ab plane and 730 along c, with a harmonic mean of 24.4. Their density-of-states mass, with all bands and valleys, is 12.3 mₑ. At the edge's own wavevector, the next band of its spin lies 0.83 eV lower. Among the states within 0.1 eV of the edge, that vertical distance falls to about 0.63 eV."], "on_the_method": {"known_error": "We have no test on magnets or on bands as narrow as its holes', whose masses depend strongly on the functional and the U, and whose real carriers often hop as small polarons."}}, "run_times": {"this_property": ["r²SCAN+U single point with band energies, 4 runs (18 atoms, 256 k-points, spin-polarised): from 23 s (bands at 58 k-points) to 87 s (bands at 320 k-points) on 16 vCPUs (Intel Xeon), summing to 3.9 min.", "BoltzTraP2, band interpolation and Boltzmann transport (18 atoms, 12 bands, 287 irreducible k-points): 6 s on 4 vCPUs (Intel Xeon).", "Together these used 63 vCPU-minutes."]}}